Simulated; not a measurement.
{"formula": "FeSb3(PO4)6", "space_group": "R3", "property": "relaxed structure and formation energy", "method": {"name": "r²SCAN+U (U = 2.5 eV on Fe)", "program": "dft", "known_error": "On oxides and halides with a U in our tests, it missed measured formation enthalpies by 0.03 eV per atom and volumes by 1% on average. Its competing phases and elements may have used any of our builds. Put on one zero, their energies agreed within 0.13 meV per atom in nine of ten, but about one magnetic run in fifty ended in another state."}, "notes": ["A learned potential took the relaxation's first steps, and DFT finished it. No distortion of lower symmetry was looked for, except any that an order of spins or orbitals brings, so the crystal may be unstable against one.", "The values with spin–orbit coupling rest on a further run, with no atom moved and the spins started along c. All the others leave it out.", "The hull is built from a list of measured and predicted phases of these elements, in the same method. Most of those were relaxed by a learned potential and then loosely by DFT, which in a few left the potential's cell as it was.", "The energies of the metals with a U, and of O₂, F₂ and Cl₂, each have a shift that is fitted to measured formation enthalpies.", "A label such as Sb1 counts that element's sites, in the structure's order.", "The formation energy is relative to Fe's fitted energy, rhombohedral Sb, black P (measured enthalpies usually start from red P or else from white P, which lies higher) and O₂'s fitted energy.", "Our list of phases has no other structure of this formula, so none was compared.", "In our tests on oxides, the gap in r²SCAN with a U missed measured ones by 0.5 eV on average, and was about as often too wide as too narrow.", "r²SCAN+U can choose the wrong magnetic order, or give one to a crystal that really has none."], "caution": "Some of these results are doubtful; see the notes after them.", "structure": {"cell": {"a": 8.29, "c": 22.41}, "sites": [["Fe", "3a", 0, 0, -0.0006], ["Sb", "3a", 0, 0, 0.2087], ["Sb", "3a", 0, 0, 0.5079], ["Sb", "3a", 0, 0, 0.715], ["P", "9b", 0.0418, 0.6669, 0.2743], ["P", "9b", 0.0488, 0.3788, 0.7743], ["O", "9b", 0.0084, 0.2006, 0.0504], ["O", "9b", 0.0371, 0.8288, 0.9477], ["O", "9b", 0.0805, 0.8597, 0.5582], ["O", "9b", 0.0925, 0.8692, 0.2583], ["O", "9b", 0.1489, 0.6881, 0.3329], ["O", "9b", 0.1669, 0.4689, 0.4365], ["O", "9b", 0.193, 0.4421, 0.826], ["O", "9b", 0.1929, 0.4462, 0.1246]], "relaxed_in": "r²SCAN+U (U = 2.5 eV on Fe)", "before_relaxation": {"source": "a calculated one from the Alexandria database", "space_group": "R3", "cell": {"a": 8.41, "c": 22.589}, "sites": [["Fe", "3a", 0, 0, 0], ["Sb", "3a", 0, 0, 0.2087], ["Sb", "3a", 0, 0, 0.5075], ["Sb", "3a", 0, 0, 0.7148], ["P", "9b", 0.042, 0.6672, 0.2744], ["P", "9b", 0.0484, 0.3783, 0.7742], ["O", "9b", 0.0074, 0.1993, 0.0507], ["O", "9b", 0.0323, 0.8265, 0.9483], ["O", "9b", 0.0786, 0.8571, 0.5577], ["O", "9b", 0.0896, 0.8679, 0.2593], ["O", "9b", 0.1501, 0.6913, 0.3329], ["O", "9b", 0.1662, 0.4701, 0.4368], ["O", "9b", 0.1895, 0.4407, 0.8267], ["O", "9b", 0.192, 0.4477, 0.1231]]}}, "values": {"formation_energy_eV_per_atom": -2.158, "energy_above_hull_meV_per_atom": 0, "band_gap_eV": 3.49, "gap_is_direct": false, "least_direct_gap_eV": 3.52, "density_g_per_cm3": 3.7, "volume_Å3_per_atom": 13.08, "magnetic_order": "ferromagnetic", "kind_of_order_is_decided_in_this_method": false, "net_moment_μB_per_formula_unit": 5.0, "formation_energy_with_spin_orbit_eV_per_atom": -2.154, "band_gap_with_spin_orbit_eV": 3.48, "dimensions_of_bonding": 3, "is_polar": true, "nearest_neighbours_Å": {"P–O": 1.48, "Sb–O": 1.96, "Fe–O": 1.97}, "neighbours": {"Fe": "6 O (3 at 1.97 and 3 at 1.99 Å) [FeO₆ octahedron, angles 84 to 97°]", "Sb1, Sb2 and Sb3": "6 O at 1.96 to 1.97 Å [SbO₆ octahedron, angles 84 to 100°]", "P1 and P2": "4 O at 1.48 to 1.56 Å", "O1 and O2": "1 P at 1.48 to 1.49 Å and 1 Fe at 1.97 to 1.99 Å (P–O–Fe 138 to 155°)", "O3, O4, O5, O6, O7 and O8": "1 P at 1.54 to 1.56 Å and 1 Sb at 1.96 to 1.97 Å (P–O–Sb 135 to 153°)"}, "lowest_mixture_of_other_formulas": [{"formula": "FeSb(P2O7)2", "space_group": "Pna2_1", "share_of_atoms": 0.588, "formation_energy_eV_per_atom": -2.214, "structure_is_from": "the Materials Project"}, {"formula": "SbO(PO4)", "space_group": "C2/c", "share_of_atoms": 0.412, "formation_energy_eV_per_atom": -2.045, "structure_is_from": "the Materials Project"}], "energy_above_that_mixture_meV_per_atom": -13}, "notes_on_the_results": {"notes": ["Another state ties with parallel spins, which are shown by convention.", "Through its 6 O, Fe shares corners with 6 P. Through its 6 O, each Sb shares corners with 6 P. Through its 4 O, each P shares corners with 1 Fe and 3 Sb.", "The relaxed crystal is itself among the listed phases, one from Alexandria.", "The magnetic order is undecided, since the lowest states are too close to rank with confidence. The spins lie 8.3 Å or more apart and hardly couple, so they would be paramagnetic at all but the lowest temperatures.", "Occupations of the d shells' natural orbitals, out of 1 for each spin, with U = 2.5 eV on Fe: Fe, majority 0.99 × 5 and minority 0.20 × 2, 0.08 × 3.", "The band gap runs from the top of the valence bands at a point near k = (0, 0, 0.71) in the majority spin to the bottom of the conduction bands at Γ in the other. At their nearest, the two edges' k-points lie 0.20 Å⁻¹ apart. The least direct gap within one spin lies at a point near k = (0, 0, 0.4). Here k is in the reciprocal axes of the conventional cell."]}, "run_times": {"relaxation_and_ground_state": ["The learned potential PET-OMat, first guess at the structure, which DFT may not use (34 atoms): 11 s on 4 vCPUs (AMD EPYC).", "r²SCAN+U single point, 10 runs (spin-polarised): from 10 s (34 atoms, 25 k-points) to 90 s (68 atoms, 54 k-points) on 16 vCPUs (AMD EPYC), summing to 4.2 min.", "r²SCAN+U relaxation (34 atoms, 25 k-points, spin-polarised, 7 steps): 24 s on 16 vCPUs (AMD EPYC).", "r²SCAN+U single point (34 atoms, 25 k-points, light settings): 28 s on 4 vCPUs (AMD EPYC).", "r²SCAN+U single point with band energies, 3 runs (34 atoms, spin-polarised): from 17 s (16 k-points, bands at 14 k-points) to 66 s (108 k-points, bands at 45 k-points) on 16 vCPUs (AMD EPYC), summing to 2.1 min.", "r²SCAN+U+SOC single point with band energies (34 atoms, 16 k-points, bands at 14 k-points): 37 s on 16 vCPUs (AMD EPYC).", "Together these used 2.0 vCPU-hours."]}}